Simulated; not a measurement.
{"formula": "La5MnOs3O16", "space_group": "P-1", "property": "surface energy and band edges", "of": {"face": "(0 1 0)", "terminations": ["half a plane of O, with O at 0.23 Å beneath it as cut", "half a plane of O, with O at 0.40 Å, 2 O at 0.50 Å and Os at 1.27 Å beneath it as cut"]}, "method": {"name": "r²SCAN+U (U = 1.7 eV on Mn) on a slab", "program": "dft"}, "notes": ["The cut leaves half of one plane on each side, and a face that ends in a whole plane can have very different values.", "The slab's two sides differ, so its energy and stress are their means, and any pair of numbers is in the order of the terminations.", "With a U, the d or f electrons at a face may have several states, and no other was sought.", "The slab is bare and stoichiometric. A learned potential (PET-OMat) chose its cut.", "The values leave out spin–orbit coupling.", "The remaining notes are on the crystal's structure and ground state.", "With spin–orbit coupling a gap in r²SCAN+U is usually too narrow, so it needn't be nearer the real one than the gap without.", "The magnetic orders were compared without spin–orbit coupling, which is strong on Os, and can change which is lowest.", "r²SCAN+U can choose the wrong magnetic order, or give one to a crystal that really has none."], "caution": "Some of these results are doubtful; see the notes after them.", "structure": {"cell": {"a": 5.665, "b": 5.672, "c": 10.17, "alpha": 93.97, "beta": 93.65, "gamma": 90.82}, "sites": [["La", "1a", 0, 0, 0], ["La", "2i", 0.0312, 0.5043, 0.7078], ["La", "2i", 0.4911, 0.972, 0.296], ["Mn", "1h", 0.5, 0.5, 0.5], ["Os", "1b", 0, 0, 0.5], ["Os", "2i", 0.4476, 0.4462, 0.1074], ["O", "2i", 0.0771, 0.0763, 0.6877], ["O", "2i", 0.1782, 0.2912, 0.4665], ["O", "2i", 0.2137, 0.6897, 0.1309], ["O", "2i", 0.2303, 0.2234, 0.1751], ["O", "2i", 0.2962, 0.8179, 0.4953], ["O", "2i", 0.3014, 0.779, 0.8688], ["O", "2i", 0.3165, 0.3087, 0.9317], ["O", "2i", 0.4607, 0.4604, 0.7032]], "relaxed_in": "r²SCAN+U (U = 1.7 eV on Mn)", "starting_structure": "a calculated one from the Materials Project", "slab": {"atoms": 150, "thickness_A": 17.0, "surface_cell": {"a": 5.66, "b": 20.34, "gamma": 86.4}}}, "values": {"mean_surface_energy_J_per_m2": null, "ionisation_energy_eV": null, "electron_affinity_eV": null}, "ground_state": {"method": "r²SCAN+U", "program": "dft", "energy_above_hull_meV_per_atom": 0, "magnetic_order": "antiferromagnetic"}, "notes_on_the_results": {"notes": ["Those differ slightly, which adds to the error of any difference between the runs, and can by itself fail a check.", "As cut, the slab has an electric field inside, from a polar cut or from charge that passes between its sides, and it wasn't relaxed. Another termination of this face needn't have one. Such a field tilts a slab's levels, and makes its energy depend on its thickness. So its figures are unreliable, and none is given as a value.", "The cut breaks 19.1 La–O (2.44 to 3.15 Å), 3.5 Os–O (1.94 to 1.98 Å) and 1.7 Mn–O (2.16 Å) bonds per nm², besides 3.5 La–O (3.27 to 3.31 Å) contacts, for the two new faces together.", "The remaining notes are on the crystal's structure and ground state.", "The ground state's band edges weren't searched for again with spin–orbit coupling, so its gap with that may be too wide.", "The crystal has moments on Os, which has no U, and in our tests on such compounds the gap in r²SCAN+U was typically a third of HSE06's."], "on_the_method": {"known_error": "None applies, since it gives no value."}}, "run_times": {"this_property": ["The learned potential PET-OMat, first guess at the structure, which DFT may not use (50 atoms): 13 s on 4 vCPUs (Intel Xeon).", "The learned potential PET-OMat, screening and relaxations of candidate slabs, 6 runs: from 10 s (at most 96 atoms) to 27 min (at most 200 atoms, 12 faces) on 16 vCPUs, summing to 47 min.", "r²SCAN+U relaxation in a fixed cell, 4 runs (spin-polarised, cell with vacuum): from 8.8 min (200 atoms, 3 k-points, 10 steps) to 39 min (200 atoms, 3 k-points, 21 steps) on 16 vCPUs, summing to 72 min.", "r²SCAN+U relaxation in a fixed cell, 2 runs (300 atoms, 3 k-points, spin-polarised, cell with vacuum): 6.0 min (6 steps) and 24 min (15 steps) on 32 vCPUs (AMD EPYC).", "r²SCAN+U single point, 13 runs (spin-polarised): from 55 s (50 atoms, 50 k-points) to 13 min (150 atoms, 10 k-points, cell with vacuum) on 16 vCPUs, summing to 89 min.", "r²SCAN+U single point, 5 runs (spin-polarised, cell with vacuum): from 10 min (300 atoms, 8 k-points) to 23 min (150 atoms, 30 k-points) on 32 vCPUs, summing to 79 min.", "r²SCAN+U single point with band energies, 2 runs (300 atoms, 8 k-points, bands at 11 k-points, spin-polarised, cell with vacuum): 20 to 31 min each on 32 vCPUs.", "r²SCAN+U single point with band energies, 3 runs (spin-polarised): from 40 s (50 atoms, 12 k-points, bands at 1 k-point) to 30 min (150 atoms, 10 k-points, bands at 14 k-points, cell with vacuum) on 16 vCPUs, summing to 31 min.", "r²SCAN+U single point (100 atoms, 25 k-points, spin-polarised, cell with vacuum): 20 min on 32 vCPUs (AMD EPYC).", "r²SCAN+U single point, out of memory (100 atoms, 100 k-points, spin-polarised, cell with vacuum): 71 s on 32 vCPUs (Intel Xeon).", "HSE06 single point with band energies (50 atoms, 12 k-points, bands at 6 k-points, spin-polarised): 96 s on 32 vCPUs (AMD EPYC).", "HSE06 single point (100 atoms, 3 k-points, spin-polarised, cell with vacuum): 14 min on 32 vCPUs (Intel Xeon).", "Together these used 169 vCPU-hours.", "These runs were for 6 cuts of its faces together."]}}